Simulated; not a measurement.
{"formula": "Sn2TeSe6", "space_group": "C2/m", "property": "electronic permittivity and Born charges", "method": {"name": "HSE06 perturbation theory, with the ions held, on the structure from r²SCAN+rVV10", "program": "dft", "known_error": "In our tests of HSE06 on 19 crystals without moments, the electronic permittivity was typically 2% from the measured one, and at worst 35% too low."}, "notes": ["The indices and the reflectance, at normal incidence, hold well below the gap and above the vibrations, and the polarisability is by Clausius and Mossotti's relation. A single permittivity is a mean over directions, and the single index and the reflectance follow from the mean electronic permittivity. The principal indices are listed lowest first, and the birefringence is their spread.", "Tensors have x along a and y in the plane of a and b, and a Born tensor is that of the atom at its site's listed position, with a row for each direction of the field. An element's sites are numbered in the structure's order.", "The structure's stability wasn't tested in HSE06.", "The values leave out spin–orbit coupling."], "caution": "Some of these results are doubtful; see the notes after them.", "structure": {"cell": {"a": 16.674, "b": 3.864, "c": 7.734, "beta": 103.06}, "sites": [["Sn", "4i", 0.3327, 0, 0.6649], ["Te", "2a", 0, 0, 0], ["Se", "4i", 0.1725, 0, 0.0898], ["Se", "4i", 0.166, 0, 0.5824], ["Se", "4i", 0.5002, 0, 0.7376]], "relaxed_in": "r²SCAN+rVV10", "starting_structure": "a calculated one from the Alexandria database"}, "values": {"electronic_permittivity": 11.7, "refractive_index": 3.42, "principal_refractive_indices": [2.74, 3.66, 3.755], "birefringence": 1.015, "reflectance_below_the_gap": 0.299, "electronic_polarisability_Å3_per_formula_unit": 45.2, "electronic_permittivity_tensor": [[10.0, 0, 2.9], [0, 14.1, 0], [2.9, 0, 10.9]], "born_charges_e": [{"site": "Sn", "mean": 4.19, "tensor": [[3.05, 0, 2.53], [0, 5.12, 0], [2.14, 0, 4.39]]}, {"site": "Te", "mean": 6.01, "tensor": [[4.59, 0, 1.96], [0, 9.62, 0], [2.49, 0, 3.82]]}, {"site": "Se1", "mean": -2.4, "tensor": [[-2.94, 0, -1.67], [0, -2.1, 0], [-1.94, 0, -2.16]]}, {"site": "Se2", "mean": -1.94, "tensor": [[-1.44, 0, -0.96], [0, -2.48, 0], [-0.86, 0, -1.89]]}, {"site": "Se3", "mean": -2.85, "tensor": [[-0.96, 0, -0.88], [0, -5.35, 0], [-0.58, 0, -2.25]]}]}, "ground_state": {"method": "r²SCAN+rVV10", "program": "dft", "energy_above_hull_meV_per_atom": 8, "magnetic_order": "none"}, "notes_on_the_results": {"notes": ["The DFT code puts the error of ε∞ from its k-points at 0.56, or 4.8% of its mean, which is within the 5% that we allow.", "Light that passes straight through the layers has indices of 3.660 and 3.755, which differ by 0.094.", "Where the gap without exact exchange is narrow or closed, as it is here, HSE06's electronic permittivity can be far off.", "The remaining notes are on the crystal's structure and ground state.", "In r²SCAN+rVV10, a gap as narrow as this crystal's is often half the real one, or less."]}, "run_times": {"this_property": ["HSE06 single point (9 atoms, 36 k-points): 19 s on 16 vCPUs (AMD EPYC).", "HSE06 DFPT permittivity and Born charges with their ground state (9 atoms, 36 k-points, 240-point k-mesh for the field's response in a reduced basis, 12-point k-mesh for the exact exchange in that response): 86 min on 32 vCPUs (Intel Xeon).", "Together these used 46 vCPU-hours."]}}